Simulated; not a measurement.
{"formula": "Hf2RhAl3", "space_group": "R-3m", "property": "surface energy and work function", "of": {"face": "(1 0 -1 1)", "terminations": ["Hf, with Al at 0.55 Å beneath it as cut", "RhAl2, with Hf at 1.59 Å beneath it as cut"]}, "method": {"name": "r²SCAN on a slab", "program": "dft", "known_error": "In our r²SCAN tests, work functions were 0.2 eV too low on average and up to 0.7 (37 faces of 16 crystals), and five elements' mean surface energies within 21% of measurement; compounds' are untested."}, "notes": ["The surface stress is rough: in our test on one face of a metal, it went from 0.8 to 1.9 N/m with the mesh and the thickness.", "The slab's two sides differ, so its energy and stress are their means, and any pair of numbers is in the order of the terminations.", "The slab is bare and stoichiometric. A learned potential (PET-OMat) chose its cut and starting positions, from which r²SCAN relaxed it, with its middle held. A reconstruction may have been missed, and no other thickness was tried.", "The values leave out spin–orbit coupling."], "structure": {"cell": {"a": 5.251, "c": 12.546}, "sites": [["Hf", "6c", 0, 0, 0.3724], ["Rh", "3a", 0, 0, 0], ["Al", "9d", 0.5, 0, 0.5]], "relaxed_in": "r²SCAN", "starting_structure": "a calculated one, made by putting other elements into a structure from the Materials Project or the Crystallography Open Database and relaxing it with the learned potential PET-OMat", "slab": {"atoms": 24, "thickness_A": 17.1, "surface_cell": {"a": 5.17, "b": 5.17, "gamma": 118.9}}}, "values": {"mean_surface_energy_J_per_m2": 1.94, "work_function_eV": [3.82, 4.52], "mean_tensile_surface_stress_averaged_over_directions_N_per_m": 1.8, "outer_atoms_move_out_from_slab_middle_A": [{"Hf": -0.22}, {"Rh": -0.3, "Al": 0.05}]}, "ground_state": {"method": "r²SCAN", "program": "dft", "energy_above_hull_meV_per_atom": 0, "magnetic_order": "none"}, "notes_on_the_results": {"notes": ["The cut breaks 25.7 Hf–Al (2.99 to 3.08 Å), 12.8 Hf–Rh (3.07 Å), 8.6 Al–Al (2.63 Å), 4.3 Hf–Hf (3.19 Å) and 4.3 Rh–Al (2.58 Å) bonds per nm², for the two new faces together."]}, "run_times": {"this_property": ["The learned potential PET-OMat, first guess at the structure, which DFT may not use (6 atoms): 7 s on 4 vCPUs (Intel Xeon).", "The learned potential PET-OMat, screening and relaxations of candidate slabs, 4 runs (at most 112 atoms): from 30 s (1 face) to 3.5 min (12 faces) on 16 vCPUs, summing to 5.3 min.", "r²SCAN relaxation in a fixed cell, 5 runs (cell with vacuum): from 51 s (24 atoms, 49 k-points, 5 steps) to 3.3 min (48 atoms, 25 k-points, 6 steps) on 16 vCPUs (Intel Xeon), summing to 7.7 min.", "r²SCAN single point, 7 runs: from 32 s (24 atoms, 121 k-points, cell with vacuum) to 3.1 min (48 atoms, 64 k-points, cell with vacuum) on 16 vCPUs, summing to 9.2 min.", "r²SCAN single point, 3 runs (6 atoms): from 58 s (1,936 k-points) to 1.9 min (2,178 k-points) on 4 vCPUs (Intel Xeon), summing to 3.9 min.", "Together these used 6.2 vCPU-hours.", "These runs were for 5 cuts of its faces together."]}}